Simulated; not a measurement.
{"formula": "BiIn2S4", "space_group": "P4/nnc", "property": "Bader charges", "method": {"name": "r²SCAN+rVV10, with Bader's analysis of the density", "program": "our DFT code", "known_error": "In our tests on over 100 crystals, our DFT code's and VASP's mean charges of an element differed by 0.01 e in the median, and by about 0.3 e at most, in perchlorates, where our DFT code's match a calculation with all the electrons."}, "notes": ["A Bader charge is not an oxidation state: in a salt it's usually smaller, and in an alloy it also counts how the atoms share the space.", "Our own script averages the atoms' charges, and gives any maximum of the density on a bond between two like atoms of a non-metal or metalloid to those atoms.", "The values leave out spin–orbit coupling.", "The remaining notes are on the crystal's structure and ground state.", "Without spin–orbit coupling, the gap in r²SCAN+rVV10 of a compound of Pb, Bi or Po can be far wider than the real one, as it is in PbTe and Bi₂Te₃.", "With spin–orbit coupling a gap in r²SCAN+rVV10 is usually too narrow, so it needn't be nearer the real one than the gap without."], "structure": {"origin_choice": 2, "cell": {"a": 7.565, "c": 13.199}, "sites": [["Bi", "4e", 0.25, 0.25, 0.1284], ["In", "4c", 0.25, 0.75, 0.75], ["In", "4d", 0.25, 0.75, 0], ["S", "16k", 0.0797, 0.5724, 0.6256]], "relaxed_in": "r²SCAN+rVV10", "starting_structure": "a guess, made by putting other elements into another crystal's structure, and relaxing or resizing it with learned potentials"}, "values": {"mean_charges_e": {"Bi": 0.97, "In": 1.33, "S": -0.91}, "mean_basin_volumes_Å3": {"Bi": 28.8, "In": 17.6, "S": 30.3}}, "ground_state": {"method": "r²SCAN+rVV10", "program": "our DFT code", "energy_above_hull_meV_per_atom": 41, "magnetic_order": "none"}, "run_times": {"this_property": ["Our DFT code, r²SCAN+rVV10 single point with Bader charges (28 atoms, 75 k-points): 16 s on 16 vCPUs (AMD EPYC)."]}}